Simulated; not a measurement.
{"subject": "A substitution in water: the Si–O bond of C=C(C)C(=O)OC[Si:1](OC)(OC)[O:2]C, attacked in water by H₃O⁺ (hydrolysis), with 3 further water molecules", "context": "The etchant is met in acid baths. Clusters and etchants are crossed systematically, so this needn't be a workable etch, and one step's rate isn't a film's etch rate.", "cluster_smiles": "C=C(C)C(=O)OC[Si:1](OC)(OC)[O:2]C", "etchant_smiles": "[OH3+:3]", "numbered_atoms": "1 is the centre, 2 leaves it, and 3 or an atom like it attacks. Protons on N, O, S and halogens are free to move, so the names are of the starting forms.", "total_charge": 1, "method": {"search": "A learned potential (OrbMol-v2), with a correction for the solvent that we fitted to DFT, searched at random for the complexes, intermediates and saddles, with protons passing directly or by way of the other molecules. It kept only paths on which the named etchant breaks the named bond, though a water may bind the centre too, and which leave the cluster's other bonds whole. So an attack by another of the molecules, on another bond or on a capping group may be faster. Most of that search ran on a quicker network that we taught to copy the potential, which then refined the lowest. All structures are closed shells, so no path by way of radicals, or of the solid's own electrons and holes, was searched.", "structures_and_vibrations": "B3LYP-D4 in PySCF, in a C-PCM continuum of water with SMD's radii (but at least 2 Å for metals), then converged the lowest candidates, followed each saddle downhill to both its ends by relaxations in short steps, and gave the vibrations, by differences of its forces. Its basis is def2-SVP on H to F, and def2-TZVP on heavier atoms without the main groups' f functions, with diffuse functions on N, chalcogens and halogens. Every structure, vibration and energy here is from DFT or beyond. ", "energies": "Final energies are single points by PySCF, in the def2-TZVPD basis with density fitting, in SMD's continuum of water at 25 °C, with SMD18's radii for Br and I and at least 2 Å for each metal. Elements past Kr have def2's scalar-relativistic core potentials, and there is no other relativity, no spin–orbit coupling and no counterpoise correction. The second continuum is C-PCM, with 1.2 times the van der Waals radii (1.32 Å for H, and at least 2.4 Å for metals) and no surface tensions. The values in a vacuum are on the same structures. There most ions with two or more negative charges don't bind their last electrons, which only the basis holds in. CCSD(T) is a composite estimate of its basis limit in a vacuum, with ωB97M-V's solvation energy added: Hartree–Fock in quadruple zeta, MP2's correlation extrapolated from triple and quadruple zeta (both by PySCF), and Psi4's DLPNO-CCSD(T) less its local MP2 in triple zeta, with its normal cut-offs, but for a tight one on pairs and looser ones on triples. The bases are jun-cc-pV(n+d)Z for H, B to F and Al to Cl, cc-pwCVnZ for the d block, and aug-cc-pwCVnZ less its highest diffuse shell for the heavier p block, with core potentials from Cu on. The d block's outer cores and the heavier p block's d shells are correlated, and other cores are frozen. On 14 small reactions of ours, the local approximation was 0.014 eV (0.6% of their mean size) from canonical CCSD(T) on average, and at most 0.04 eV (3%), and bound every complex a little too weakly.", "charges_and_bond_orders": "Charges, Wiberg's bond orders (both in intrinsic atomic orbitals) and frontier levels are ωB97M-V's in SMD. Atoms are numbered by their lines in that point's own structure, and angles are in degrees.", "free_energies": "A free energy adds to each method's energy the zero-point and thermal terms of a rigid rotor and harmonic oscillator, with Grimme's free-rotor entropy for soft modes, at 1 mol/L. Each state is the lowest arrangement that was found for it, with no symmetry number or entropy of conformers, so values are for one bond. Changes of conformer and of hydrogen bonds, the moves of protons away from an intermediate's centre or within the reactants' and products' complexes, and a metal's uptake of water are all taken to be fast.", "barriers_and_rates": "The barrier is the largest rise in free energy along the path, from the separate reactants, their complex, or any intermediate that is reached before that rise's top. B3LYP-D4, with estimated thermal terms, judges which minima off the path are so reached. But where such a minimum seemed deep enough to raise the barrier, and its way in lay within about 30 kJ/mol of that top, ωB97M-V at 25 °C settles it for all methods. Every method's barrier is along the path that is lowest by ωB97M-V, which needn't be its own lowest. Rates are Eyring's, with no tunnelling or recrossing. The continuum is that of pure water at 25 °C at every temperature, which is a rough stand-in for a hot or concentrated bath, and its own entropy is counted in the energy. Bringing molecules together costs a gas's entropy here, so a barrier from the separate reactants probably grows too fast with temperature, by roughly 15 kJ/mol in 100 K, and these rates give no reliable activation energy."}, "known_errors": "These calculations missed their check against measurements, in every method. On 31 measured rates of molecules in water, ωB97M-V's barriers are 13 kJ/mol (17%) off on average, which is over a hundredfold in rate. It orders 49 of 53 clearly different pairs of molecules' rates rightly, but its differences are about as far off as the measured ones are large. Against 19 etch rates of Si, Ge and their compounds, each taken as one site's barrier, it's 27 kJ/mol (30%) off, and orders only 16 of 21 clear pairs rightly, so it doesn't predict selectivities. Its 22 activation energies are 30 kJ/mol (51%) too low on average. No molecule tested an oxidation, fluoride's attack on Si, or any bond of Si or Ge but Si–O, and nothing tested HfO₂, ZrO₂, a low-k film or any III–V compound but AlN. For Si–O bonds, ωB97M-V's barriers are 13 kJ/mol (19%) too high on average for four methylsiloxanes with H₃O⁺ and OH⁻, but 30 (30%) too low against six etch rates of silica. H₃O⁺ has to stay beside the bond, and one of its own few waters attacks, so its barrier is probably higher than in a bath. Water's own path also runs in such a bath, so a barrier above water's doesn't mean that this etchant slows the step. In our own tests, three new searches in place of the one, with an earlier and less thorough way of following them up, moved 102 barriers by 4 kJ/mol (6%) on average, 13 of them by over 10, and by at most 26. Converging and vibrating the structures again in a triple-zeta basis on every atom moved 21 smaller cases' barriers by 1.2 kJ/mol (1.4%) on average, and by at most 4. The forces leave out the grid's response. Adding it, on a finer grid, moved 34 structures' free energies by 0.3 kJ/mol on average (0.4% of a typical barrier), and by at most 3.", "separate_reactants": {"about": "The zero of every level is the cluster alone at 1 mol/L, and the etchant together with its waters at 1 mol/L, each in the continuum.", "cluster": {"centre": "Si8", "centre's_charge": 1.8, "centre's_neighbours": [{"atoms": "Si8–O13", "group": "O(C), which leaves", "length_ang": 1.63, "bond_order": 0.76, "charge": -0.76, "hydrogen_bonds_accepted": 0}, {"atoms": "Si8–C7", "group": "CH₂(O)", "length_ang": 1.887, "bond_order": 0.75, "charge": -0.49, "angle_from_the_leaving_atom": 115}, {"atoms": "Si8–O9", "group": "O(C)", "length_ang": 1.637, "bond_order": 0.75, "charge": -0.76, "hydrogen_bonds_accepted": 0, "angle_from_the_leaving_atom": 107}, {"atoms": "Si8–O11", "group": "O(C)", "length_ang": 1.636, "bond_order": 0.73, "charge": -0.76, "hydrogen_bonds_accepted": 0, "angle_from_the_leaving_atom": 107}], "highest_filled_eV": -9.866, "lowest_empty_eV": 0.704}, "etchant_with_its_waters": {"molecules": "H₃O⁺ + 3 H₂O", "highest_filled_eV": -12.24, "imaginary_modes_counted_as_real_per_cm": ["30i"]}}, "mechanism": "associative: the centre takes a new group, and the bond breaks afterwards", "lowest_path_found": [{"point": "the reactants' complex", "molecules": "SiC₈H₁₆O₅ + H₃O⁺ + 3 H₂O", "free_energy_at_25_C_kJ_per_mol": {"ωB97M-V": 14.9, "PBE0-D3(BJ)": 6.7, "r²SCAN-D4": 7.1, "LC-ωPBE-D3(BJ)": 15.2, "ωB97M-V in C-PCM": 17.3}, "energy_without_thermal_terms_by_ωB97M-V_kJ_per_mol": -58.4, "centre": "Si8", "centre's_charge": 1.8, "centre's_neighbours": [{"atoms": "Si8–O13", "group": "O(C), which leaves", "length_ang": 1.629, "bond_order": 0.77, "charge": -0.75, "hydrogen_bonds_accepted": 0}, {"atoms": "Si8–C7", "group": "CH₂(O)", "length_ang": 1.88, "bond_order": 0.76, "charge": -0.49, "angle_from_the_leaving_atom": 105}, {"atoms": "Si8–O9", "group": "O(C)", "length_ang": 1.64, "bond_order": 0.73, "charge": -0.72, "hydrogen_bonds_accepted": 1, "angle_from_the_leaving_atom": 112}, {"atoms": "Si8–O11", "group": "O(C)", "length_ang": 1.645, "bond_order": 0.72, "charge": -0.73, "hydrogen_bonds_accepted": 1, "angle_from_the_leaving_atom": 113}]}, {"point": "saddle 1", "what": "Between the two ends of its descents, Si8–O17 forms and H35 moves from O15 to O9.", "unstable_mode_per_cm": "156i", "that_mode_mostly_changes": ["Si8–O17", "O15–H35"], "free_energy_at_25_C_kJ_per_mol": {"ωB97M-V": 63.3, "PBE0-D3(BJ)": 66.8, "r²SCAN-D4": 63.1, "LC-ωPBE-D3(BJ)": 67.0, "ωB97M-V in C-PCM": 64.9}, "energy_without_thermal_terms_by_ωB97M-V_kJ_per_mol": -2.5, "centre": "Si8", "centre's_charge": 1.76, "centre's_neighbours": [{"atoms": "Si8–O13", "group": "O(C), which leaves", "length_ang": 1.631, "bond_order": 0.76, "charge": -0.75, "hydrogen_bonds_accepted": 0}, {"atoms": "Si8–C7", "group": "CH₂(O)", "length_ang": 1.886, "bond_order": 0.78, "charge": -0.46, "angle_from_the_leaving_atom": 112}, {"atoms": "Si8–O9", "group": "OH(C)", "length_ang": 1.767, "bond_order": 0.51, "charge": -0.6, "hydrogen_bonds_accepted": 0, "angle_from_the_leaving_atom": 99}, {"atoms": "Si8–O11", "group": "O(C)", "length_ang": 1.618, "bond_order": 0.79, "charge": -0.74, "hydrogen_bonds_accepted": 0, "angle_from_the_leaving_atom": 121}, {"atoms": "Si8–O17", "group": "OH₂", "length_ang": 2.352, "bond_order": 0.19, "charge": -0.74, "hydrogen_bonds_accepted": 0, "angle_from_the_leaving_atom": 80}], "other_changing_bonds": [{"atoms": "O9–H35", "length_ang": 1.109, "bond_order": 0.51}, {"atoms": "O15–H35", "length_ang": 1.328, "bond_order": 0.32}]}, {"point": "intermediate 1", "what": "an adduct", "molecules": "SiC₈H₁₉O₆⁺ + 3 H₂O", "free_energy_at_25_C_kJ_per_mol": {"ωB97M-V": 51.0, "PBE0-D3(BJ)": 57.0, "r²SCAN-D4": 53.6, "LC-ωPBE-D3(BJ)": 54.7, "ωB97M-V in C-PCM": 52.9}, "energy_without_thermal_terms_by_ωB97M-V_kJ_per_mol": -26.6, "note": "It's the same molecule as intermediate 2, but for its conformer and any protons away from the centre, with a like group named as the one that leaves. So no saddle need be crossed between them.", "centre": "Si8", "centre's_charge": 1.74, "centre's_neighbours": [{"atoms": "Si8–O13", "group": "O(C), which leaves", "length_ang": 1.642, "bond_order": 0.74, "charge": -0.75, "hydrogen_bonds_accepted": 0}, {"atoms": "Si8–C7", "group": "CH₂(O)", "length_ang": 1.903, "bond_order": 0.75, "charge": -0.47, "angle_from_the_leaving_atom": 121}, {"atoms": "Si8–O9", "group": "OH(C)", "length_ang": 1.933, "bond_order": 0.37, "charge": -0.56, "hydrogen_bonds_accepted": 0, "angle_from_the_leaving_atom": 84}, {"atoms": "Si8–O11", "group": "O(C)", "length_ang": 1.643, "bond_order": 0.74, "charge": -0.75, "hydrogen_bonds_accepted": 0, "angle_from_the_leaving_atom": 120}, {"atoms": "Si8–O17", "group": "OH₂", "length_ang": 1.851, "bond_order": 0.45, "charge": -0.71, "hydrogen_bonds_accepted": 0, "angle_from_the_leaving_atom": 97}], "imaginary_modes_counted_as_real_per_cm": ["46i"]}, {"point": "intermediate 2", "what": "an adduct", "molecules": "SiC₈H₁₉O₆⁺ + 3 H₂O", "free_energy_at_25_C_kJ_per_mol": {"ωB97M-V": 50.2, "PBE0-D3(BJ)": 54.9, "r²SCAN-D4": 52.0, "LC-ωPBE-D3(BJ)": 53.2, "ωB97M-V in C-PCM": 52.2}, "energy_without_thermal_terms_by_ωB97M-V_kJ_per_mol": -28.0, "note": "It's the same molecule as intermediate 1, but for its conformer and any protons away from the centre, with a like group named as the one that leaves. So no saddle need be crossed between them.", "centre": "Si8", "centre's_charge": 1.74, "centre's_neighbours": [{"atoms": "Si8–O13", "group": "OH(C), which leaves", "length_ang": 1.931, "bond_order": 0.37, "charge": -0.56, "hydrogen_bonds_accepted": 0}, {"atoms": "Si8–C7", "group": "CH₂(O)", "length_ang": 1.902, "bond_order": 0.75, "charge": -0.47, "angle_from_the_leaving_atom": 90}, {"atoms": "Si8–O9", "group": "O(C)", "length_ang": 1.643, "bond_order": 0.74, "charge": -0.75, "hydrogen_bonds_accepted": 0, "angle_from_the_leaving_atom": 84}, {"atoms": "Si8–O11", "group": "O(C)", "length_ang": 1.644, "bond_order": 0.74, "charge": -0.75, "hydrogen_bonds_accepted": 0, "angle_from_the_leaving_atom": 91}, {"atoms": "Si8–O15", "group": "OH₂", "length_ang": 1.849, "bond_order": 0.45, "charge": -0.71, "hydrogen_bonds_accepted": 0, "angle_from_the_leaving_atom": 179}]}, {"point": "saddle 2", "what": "Between the two ends of its descents, Si8–O13 breaks and H37 moves from O15 to O16.", "unstable_mode_per_cm": "77i", "that_mode_mostly_changes": ["Si8–O13"], "free_energy_at_25_C_kJ_per_mol": {"ωB97M-V": 61.9, "PBE0-D3(BJ)": 63.2, "r²SCAN-D4": 60.2, "LC-ωPBE-D3(BJ)": 65.9, "ωB97M-V in C-PCM": 64.8}, "energy_without_thermal_terms_by_ωB97M-V_kJ_per_mol": -13.7, "centre": "Si8", "centre's_charge": 1.77, "centre's_neighbours": [{"atoms": "Si8–O13", "group": "OH(C), which leaves", "length_ang": 2.287, "bond_order": 0.19, "charge": -0.57, "hydrogen_bonds_accepted": 0}, {"atoms": "Si8–C7", "group": "CH₂(O)", "length_ang": 1.886, "bond_order": 0.78, "charge": -0.47, "angle_from_the_leaving_atom": 80}, {"atoms": "Si8–O9", "group": "O(C)", "length_ang": 1.63, "bond_order": 0.77, "charge": -0.75, "hydrogen_bonds_accepted": 0, "angle_from_the_leaving_atom": 80}, {"atoms": "Si8–O11", "group": "O(C)", "length_ang": 1.637, "bond_order": 0.74, "charge": -0.73, "hydrogen_bonds_accepted": 1, "angle_from_the_leaving_atom": 84}, {"atoms": "Si8–O15", "group": "OH₂", "length_ang": 1.751, "bond_order": 0.54, "charge": -0.73, "hydrogen_bonds_accepted": 0, "angle_from_the_leaving_atom": 179}], "other_changing_bonds": [{"atoms": "O15–H37", "length_ang": 1.054, "bond_order": 0.59}, {"atoms": "O16–H37", "length_ang": 1.448, "bond_order": 0.23}]}, {"point": "the products' complex", "molecules": "SiC₇H₁₄O₅ + CH₄O + H₃O⁺ + 2 H₂O", "energy_without_thermal_terms_by_ωB97M-V_kJ_per_mol": -58.7, "centre": "Si8", "centre's_charge": 1.8, "centre's_neighbours": [{"atoms": "Si8–O13", "group": "OH(C), which leaves", "length_ang": 4.625, "bond_order": 0, "charge": -0.59, "hydrogen_bonds_accepted": 1}, {"atoms": "Si8–C7", "group": "CH₂(O)", "length_ang": 1.88, "bond_order": 0.77, "charge": -0.48}, {"atoms": "Si8–O9", "group": "O(C)", "length_ang": 1.656, "bond_order": 0.68, "charge": -0.72, "hydrogen_bonds_accepted": 1}, {"atoms": "Si8–O11", "group": "O(C)", "length_ang": 1.626, "bond_order": 0.78, "charge": -0.75, "hydrogen_bonds_accepted": 0}, {"atoms": "Si8–O17", "group": "OH", "length_ang": 1.643, "bond_order": 0.75, "charge": -0.86, "hydrogen_bonds_accepted": 1}]}], "barrier": {"range_over_the_methods_kJ_per_mol": 3.9, "that_range_as_percent_of_ωB97M-V's_barrier": 6, "by_ωB97M-V_it_runs": "from the separate reactants to saddle 1", "its_parts_by_ωB97M-V_kJ_per_mol": {"energy_in_a_vacuum": -66.3, "the_continuum": 63.8, "zero_point_energy": 6.4, "thermal_enthalpy": -2.5, "minus_T_times_entropy": 61.9}, "the_same_rise_by_the_structures'_B3LYP-D4_kJ_per_mol": 70.9}, "rates": [{"celsius": 25, "barrier_by_ωB97M-V_kJ_per_mol": 63.3, "log10_of_the_rate_per_second_with_1_mol_per_L_of_etchant": {"ωB97M-V": 1.7, "PBE0-D3(BJ)": 1.1, "r²SCAN-D4": 1.7, "LC-ωPBE-D3(BJ)": 1.0, "ωB97M-V in C-PCM": 1.4}, "log10_of_the_dilute_rate_constant_from_the_separate_reactants_by_ωB97M-V_L_per_mol_s": 1.7}, {"celsius": 80, "barrier_by_ωB97M-V_kJ_per_mol": 74.4, "log10_of_the_rate_per_second_with_1_mol_per_L_of_etchant": {"ωB97M-V": 1.9, "PBE0-D3(BJ)": 1.3, "r²SCAN-D4": 1.9, "LC-ωPBE-D3(BJ)": 1.3, "ωB97M-V in C-PCM": 1.5}}, {"celsius": 160, "barrier_by_ωB97M-V_kJ_per_mol": 90.8, "log10_of_the_rate_per_second_with_1_mol_per_L_of_etchant": {"ωB97M-V": 2.0, "PBE0-D3(BJ)": 1.7, "r²SCAN-D4": 2.1, "LC-ωPBE-D3(BJ)": 1.5, "ωB97M-V in C-PCM": 1.7}}], "net_reaction": {"about": "That bond's reaction with the neutral reagent, between separate molecules in the continuum with no explicit water, each at 1 mol/L but for water, which is pure. Against eight measured equilibria, ωB97M-V's net reactions are 28 kJ/mol (109%) too favourable for the four in which HF replaces a borate's OH, and 6 (47%) off on average for the rest.", "smiles": "C=C(C)C(=O)OC[Si](OC)(OC)OC + O >> C=C(C)C(=O)OC[Si](O)(OC)OC + CO", "free_energy_at_25_C_kJ_per_mol": {"ωB97M-V": -13.8, "PBE0-D3(BJ)": -14.7, "r²SCAN-D4": -14.8, "LC-ωPBE-D3(BJ)": -13.7, "ωB97M-V in C-PCM": -15.4}, "energy_without_thermal_terms_by_ωB97M-V_kJ_per_mol": -2.2}, "other_saddles_or_held_points": {"about": "These are the structures' own B3LYP-D4 energies, with no thermal terms, above the reactants' complex. None is on the paths above.", "list": [{"between": ["the products' complex", "an adduct"], "is_a_saddle": true, "energy_kJ_per_mol": 50.3, "changing_bonds_ang": ["Si–O 2.11", "O–H 1.22", "O–H 1.20"]}, {"between": ["the reactants' complex", "intermediate 2"], "is_a_saddle": true, "energy_kJ_per_mol": 59.9, "changing_bonds_ang": ["Si–O 2.16", "O–H 1.33", "O–H 1.11"]}, {"between": ["intermediate 1", "an adduct"], "is_a_saddle": true, "energy_kJ_per_mol": 85.0, "changing_bonds_ang": ["O–H 1.27", "O–H 1.15"]}]}, "starts_in_the_search": 8653, "series": ["C=C(C)C(=O)OC[Si:1](OC)(OC)[O:2]C with each etchant"], "structures_ang": {"the separate cluster": ["C -0.133 -3.679 -0.286", "C -1.080 -2.807 0.098", "C -2.177 -3.140 1.071", "C -1.090 -1.411 -0.425", "O -1.903 -0.567 -0.072", "O -0.130 -1.142 -1.311", "C -0.049 0.208 -1.829", "Si 0.512 1.466 -0.539", "O 1.819 2.184 -1.215", "C 2.563 3.268 -0.651", "O 0.864 0.747 0.888", "C 1.832 -0.277 1.133", "O -0.568 2.647 -0.228", "C -1.723 2.644 0.611", "H 0.654 -3.404 -0.990", "H -0.128 -4.700 0.106", "H -3.169 -2.994 0.613", "H -2.133 -2.483 1.954", "H -2.094 -4.184 1.404", "H -1.020 0.494 -2.263", "H 0.684 0.146 -2.643", "H 1.932 4.166 -0.556", "H 2.957 2.999 0.343", "H 3.405 3.490 -1.321", "H 2.469 -0.456 0.253", "H 2.469 0.031 1.975", "H 1.318 -1.214 1.393", "H -1.532 2.096 1.546", "H -1.972 3.687 0.852", "H -2.575 2.182 0.091"], "the reactants' complex": ["C -1.467 0.290 -3.642", "C -0.343 -0.287 -3.185", "C 0.199 -1.592 -3.703", "C 0.399 0.402 -2.091", "O 0.068 1.452 -1.551", "O 1.495 -0.256 -1.724", "C 2.269 0.251 -0.609", "Si 1.451 -0.112 1.044", "O 0.401 1.033 1.570", "C 0.680 2.439 1.665", "O 0.493 -1.445 0.930", "C 1.006 -2.786 0.807", "O 2.693 -0.312 2.079", "C 2.606 -0.444 3.504", "O -2.307 2.487 -0.708", "O -1.960 -1.518 -0.339", "O -3.192 0.494 0.635", "O -1.939 0.528 2.870", "H -2.052 -0.182 -4.436", "H -1.827 1.239 -3.240", "H 0.271 -2.338 -2.896", "H -0.453 -1.990 -4.493", "H 1.213 -1.465 -4.114", "H 3.225 -0.285 -0.668", "H 2.469 1.325 -0.747", "H 1.442 2.628 2.436", "H -0.254 2.945 1.944", "H 1.027 2.830 0.698", "H 0.149 -3.470 0.800", "H 1.569 -2.899 -0.132", "H 1.659 -3.026 1.659", "H 2.080 -1.374 3.774", "H 3.629 -0.479 3.903", "H 2.074 0.414 3.943", "H -2.880 2.725 -1.454", "H -2.877 1.312 0.096", "H -1.063 -1.453 0.066", "H -1.474 2.145 -1.114", "H -1.823 -1.422 -1.295", "H -2.764 0.562 1.567", "H -2.740 -0.326 0.199", "H -2.116 1.284 3.452", "H -1.034 0.681 2.503"], "saddle 1": ["C 0.991 -1.977 -3.478", "C -0.141 -2.135 -2.771", "C -1.478 -2.444 -3.384", "C -0.135 -1.969 -1.292", "O -1.157 -1.948 -0.613", "O 1.071 -1.828 -0.750", "C 1.149 -1.534 0.665", "Si 0.635 0.235 1.069", "O -0.652 -0.043 2.247", "C -0.503 -0.809 3.461", "O -0.353 1.084 0.109", "C -0.331 1.635 -1.201", "O 1.708 0.987 2.040", "C 1.443 2.104 2.890", "O -3.001 0.390 1.767", "O 2.873 3.324 -0.338", "O 2.346 0.654 -0.489", "O -3.386 -0.334 -0.758", "H 1.942 -1.737 -2.998", "H 0.984 -2.081 -4.566", "H -1.385 -2.566 -4.472", "H -1.905 -3.367 -2.959", "H -2.199 -1.636 -3.182", "H 2.203 -1.683 0.927", "H 0.543 -2.263 1.220", "H -1.200 -0.404 4.204", "H -0.726 -1.867 3.261", "H 0.527 -0.702 3.823", "H -1.346 1.993 -1.426", "H 0.371 2.478 -1.259", "H -0.048 0.879 -1.947", "H 1.141 2.982 2.297", "H 2.368 2.341 3.433", "H 0.648 1.873 3.615", "H -1.712 0.175 2.000", "H -3.198 1.335 1.875", "H -3.190 0.171 0.804", "H 2.364 3.669 0.413", "H 3.797 3.517 -0.114", "H 2.200 0.414 -1.417", "H 2.564 1.620 -0.485", "H -3.206 0.405 -1.360", "H -2.618 -0.938 -0.862"], "intermediate 1": ["C 1.008 3.982 -1.233", "C 0.018 3.109 -1.487", "C -0.639 2.955 -2.831", "C -0.429 2.222 -0.371", "O -0.070 2.332 0.797", "O -1.261 1.275 -0.789", "C -1.699 0.258 0.141", "Si -0.378 -1.075 0.457", "O 0.020 -1.125 -1.435", "C -0.941 -1.333 -2.485", "O -0.813 -2.660 0.442", "C -0.226 -3.737 -0.282", "O 1.207 -0.670 0.599", "C 1.990 -0.394 1.754", "O -0.678 1.338 3.325", "O 1.913 0.393 -2.391", "O -0.782 -1.041 2.263", "O 0.106 -2.991 3.753", "H 1.384 4.643 -2.018", "H 1.462 4.053 -0.242", "H -1.726 3.123 -2.762", "H -0.217 3.674 -3.547", "H -0.497 1.938 -3.228", "H -2.571 -0.204 -0.342", "H -2.045 0.738 1.064", "H -0.448 -1.857 -3.315", "H -1.752 -1.955 -2.089", "H -1.343 -0.370 -2.826", "H -0.383 -4.659 0.296", "H -0.701 -3.854 -1.268", "H 0.854 -3.587 -0.424", "H 1.627 0.504 2.276", "H 3.023 -0.217 1.422", "H 1.983 -1.242 2.456", "H 0.770 -0.525 -1.749", "H -0.523 1.809 2.475", "H -1.541 1.649 3.638", "H 2.790 0.052 -2.156", "H 1.896 1.297 -2.034", "H -0.434 -1.779 2.858", "H -0.756 -0.157 2.756", "H -0.267 -2.992 4.649", "H 1.066 -2.919 3.884"], "intermediate 2": ["C -0.846 -2.088 -3.364", "C 0.343 -1.526 -3.082", "C 1.305 -1.038 -4.129", "C 0.786 -1.347 -1.667", "O 1.854 -0.817 -1.376", "O -0.070 -1.805 -0.764", "C 0.210 -1.608 0.643", "Si -0.219 0.147 1.239", "O 0.071 1.435 0.262", "C 1.187 2.316 0.208", "O -1.009 0.364 2.664", "C -2.197 1.105 2.922", "O -1.896 0.057 0.284", "C -2.875 -0.987 0.421", "O 1.369 0.218 2.185", "O 1.735 2.140 3.911", "O 3.506 -0.342 0.807", "O -2.005 0.890 -2.174", "H -1.521 -2.434 -2.579", "H -1.166 -2.215 -4.402", "H 1.510 0.037 -4.004", "H 0.898 -1.206 -5.135", "H 2.272 -1.560 -4.046", "H -0.431 -2.337 1.158", "H 1.252 -1.881 0.845", "H 2.110 1.776 -0.048", "H 1.332 2.835 1.168", "H 0.985 3.063 -0.572", "H -3.091 0.474 2.805", "H -2.285 1.972 2.250", "H -2.153 1.464 3.960", "H -3.872 -0.561 0.248", "H -2.817 -1.382 1.442", "H -2.673 -1.792 -0.299", "H 2.243 0.020 1.713", "H -1.890 0.416 -0.662", "H 1.501 0.963 2.855", "H 1.195 2.023 4.710", "H 1.445 2.988 3.537", "H 3.950 -1.148 1.115", "H 3.025 -0.605 -0.009", "H -1.534 0.246 -2.731", "H -1.534 1.728 -2.310"], "saddle 2": ["C 3.484 -2.254 -0.517", "C 2.638 -2.129 0.520", "C 3.047 -2.276 1.959", "C 1.189 -1.853 0.294", "O 0.344 -1.963 1.173", "O 0.887 -1.467 -0.944", "C -0.477 -1.090 -1.233", "Si -0.897 0.677 -0.727", "O -0.958 1.755 -1.947", "C -0.346 3.046 -2.006", "O -1.834 0.925 0.592", "C -3.007 1.739 0.708", "O -2.866 0.071 -1.719", "C -3.726 -1.012 -1.344", "O 0.606 1.167 0.027", "O 1.020 1.271 2.492", "O 2.849 1.049 -1.183", "O -1.113 -0.312 2.979", "H 3.147 -2.158 -1.551", "H 4.541 -2.475 -0.347", "H 2.796 -1.366 2.530", "H 4.127 -2.458 2.038", "H 2.510 -3.111 2.438", "H -0.568 -1.176 -2.324", "H -1.166 -1.811 -0.773", "H 0.747 2.957 -2.102", "H -0.580 3.637 -1.108", "H -0.743 3.564 -2.889", "H -3.908 1.113 0.642", "H -3.038 2.503 -0.081", "H -2.978 2.234 1.689", "H -3.665 -1.111 -0.253", "H -3.403 -1.954 -1.813", "H -4.764 -0.787 -1.631", "H 1.506 1.127 -0.465", "H -2.861 0.182 -2.682", "H 0.775 1.212 1.066", "H 1.840 0.793 2.697", "H 0.285 0.701 2.848", "H 3.310 0.245 -0.888", "H 3.440 1.782 -0.949", "H -0.677 -1.096 2.597", "H -1.513 0.109 2.186"], "the products' complex": ["C -3.100 -3.003 -1.953", "C -2.875 -1.678 -1.946", "C -3.959 -0.643 -1.831", "C -1.488 -1.153 -2.046", "O -1.216 0.047 -2.043", "O -0.535 -2.073 -2.130", "C 0.838 -1.619 -2.210", "Si 1.354 -0.513 -0.780", "O 0.379 -0.783 0.530", "C 0.259 -2.038 1.229", "O 2.899 -0.899 -0.449", "C 3.774 -0.259 0.489", "O 0.752 2.557 2.626", "C 1.486 1.774 3.575", "O 2.314 3.130 0.530", "O -1.024 1.155 1.548", "O 1.305 1.102 -1.077", "O -2.056 2.198 -0.556", "H -2.288 -3.727 -2.033", "H -4.120 -3.390 -1.876", "H -3.931 0.057 -2.681", "H -4.946 -1.123 -1.801", "H -3.833 -0.042 -0.916", "H 1.434 -2.541 -2.211", "H 0.997 -1.109 -3.173", "H -0.428 -1.883 2.070", "H 1.240 -2.357 1.609", "H -0.150 -2.809 0.560", "H 4.669 -0.885 0.599", "H 4.070 0.735 0.121", "H 3.285 -0.150 1.470", "H 0.797 1.487 4.381", "H 2.313 2.363 4.000", "H 1.891 0.863 3.103", "H -1.936 1.447 -1.181", "H 1.363 2.819 1.882", "H 3.253 2.955 0.699", "H -0.502 0.383 1.157", "H -0.312 1.787 1.993", "H 2.029 2.412 -0.079", "H 0.478 1.443 -1.454", "H -3.014 2.335 -0.495", "H -1.464 1.630 0.751"]}, "run_times": ["search by a learned potential (OrbMol-v2) plus a model of solvation (43 atoms): 1,376 s on 32 vCPUs (AMD EPYC).", "convergence of saddles, with the descents to their ends, by B3LYP-D4 in C-PCM water, in PySCF, 5 runs (43 atoms): 1,077 to 1,977 s each on 16 vCPUs (AMD EPYC, Intel Xeon).", "relaxation of the lowest candidates by B3LYP-D4 in C-PCM water, in PySCF, 4 runs (43 atoms): 1,015 to 1,605 s each on 16 vCPUs (AMD EPYC, Intel Xeon).", "vibrations by B3LYP-D4 in C-PCM water, in PySCF, 13 runs (30 to 43 atoms): 427 to 1,743 s each on 32 vCPUs (AMD EPYC, Intel Xeon).", "def2-TZVPD single points in PySCF, in four functionals in SMD water, and in ωB97M-V also in C-PCM and a vacuum, 7 runs (43 atoms): 1,020 to 1,404 s each on 16 vCPUs (AMD EPYC, Intel Xeon).", "search by a learned potential (OrbMol-v2) plus a model of solvation, 3 runs (13 to 30 atoms): 310 to 781 s each on 16 vCPUs (AMD EPYC, Intel Xeon).", "relaxation of the lowest candidates by B3LYP-D4 in C-PCM water, in PySCF, 2 runs (27 to 30 atoms): 299 to 521 s each on 8 vCPUs (Intel Xeon).", "relaxation of the lowest candidates by B3LYP-D4 in C-PCM water, in PySCF, 3 runs (3 to 13 atoms): 15 to 107 s each on 4 vCPUs (AMD EPYC).", "vibrations by B3LYP-D4 in C-PCM water, in PySCF, 3 runs (3 to 13 atoms): 7 to 149 s each on 4 vCPUs (AMD EPYC, Intel Xeon).", "search by a learned potential (OrbMol-v2) plus a model of solvation, 2 runs (3 to 6 atoms): 10 to 13 s each on 4 vCPUs (AMD EPYC).", "vibrations by B3LYP-D4 in C-PCM water, in PySCF (27 atoms): 780 s on 16 vCPUs (AMD EPYC).", "def2-TZVPD single points in PySCF, in four functionals in SMD water, and in ωB97M-V also in C-PCM and a vacuum (30 atoms): 693 s on 8 vCPUs (AMD EPYC).", "def2-TZVPD single points in PySCF, in four functionals in SMD water, and in ωB97M-V also in C-PCM and a vacuum, 4 runs (3 to 27 atoms): 18 to 889 s each on 4 vCPUs (AMD EPYC, Intel Xeon)."]}